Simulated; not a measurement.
{"formula": "Nb2VS6", "space_group": "C2/m", "property": "magnetic ground state among collinear orders", "method": {"name": "r²SCAN+rVV10", "program": "dft", "known_error": "On metals of V to Ni other than oxides and halides in our tests, it told rightly whether a magnet has a net moment or is an antiferromagnet in 82 of 96, made strong magnets' net moments 14% too large on average, and gave moments to 13 of 22 that have no magnetic order. Its competing phases and elements may have used any of our builds. Put on one zero, their energies agreed within 0.13 meV per atom in nine of ten, but about one magnetic run in fifty ended in another state."}, "notes": ["The moments are spins alone, and a site's is that within a sphere whose radius is about 0.4 of its atom's shortest bond.", "Plain r²SCAN's moments in the antiferromagnetic metals that we tested were about right where the measured ones are large, but 1 to 2 μB too high where those are about 2 μB or less. Plain r²SCAN also gives moments, small or large, to many metals that have no magnetic order.", "Without a U, r²SCAN+rVV10 can turn an insulating sulfide or selenide with moments into a metal, as r²SCAN did GaV₄S₈ in our tests, though most such metals had no gap in HSE06 either."], "caution": "Some of these results are doubtful; see the notes after them.", "structure": {"cell": {"a": 15.569, "b": 3.387, "c": 7.136, "beta": 107.96}, "sites": [["Nb", "4i", 0.348, 0, 0.6816], ["V", "2a", 0, 0, 0], ["S", "4i", 0.1629, 0, 0.0793], ["S", "4i", 0.1706, 0, 0.5792], ["S", "4i", 0.505, 0, 0.7571]], "relaxed_in": "r²SCAN+rVV10", "starting_structure": "a calculated one from the Alexandria database"}, "values": {"magnetic_order": "antiferromagnetic", "kind_of_order_is_decided_in_this_method": true, "net_moment_μB_per_formula_unit": 0.0, "site_moments_μB": {"V": [1.61, -1.61]}, "list_of_orders": [{"order": "the ground state's order (spins opposed in all of the V–V pairs at 3.37 Å, all at 7.17 Å and half at 7.91 Å)", "energy_meV_per_magnetic_atom": -33}, {"order": "spins opposed in half of the V–V pairs at 3.37 Å, none at 7.17 Å and 1/4 at 7.91 Å", "energy_meV_per_magnetic_atom": -31}, {"order": "spins opposed in all of the V–V pairs at 3.37 Å, none at 7.17 Å and half at 7.91 Å", "energy_meV_per_magnetic_atom": -30}, {"order": "spins opposed in half of the V–V pairs at 3.37 Å, all at 7.17 Å and 3/4 at 7.91 Å", "energy_meV_per_magnetic_atom": -29}, {"order": "parallel spins", "energy_meV_per_magnetic_atom": 0}]}, "ground_state": {"method": "r²SCAN+rVV10", "program": "dft", "energy_above_hull_meV_per_atom": 52}, "notes_on_the_results": {"notes": ["By their coarse meshes of k-points, the list's energies can be several meV off.", "Spins are opposed in all of the V–V pairs at 3.39 Å. The spins form alternating (1 1 −1) layers, 3.1 Å apart.", "This is the lowest state found from 16 collinear starts. The list's distances and energies, per V, are from rougher runs with fewer k-points, on the structure relaxed from parallel spins. With the two compared states relaxed and with the full k-points, this state lies 50 meV per V below parallel spins. The list leaves out further states, from −14.5 up.", "In its magnetic order, a distortion shifts atoms by up to 0.02 Å, which is averaged out in the structure that is given."]}}